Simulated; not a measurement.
{"series": "Al(C2H5)2(EtCp)* (EtCp is ethylcyclopentadienyl, C7H9), on the clean faces of conductors", "what_changes": "the face", "about": "These values are gathered from the members' own records, and the series may have further members that aren't given here. A pair of members is compared in the methods that have both. The methods disagree on it if two put it in opposite orders, each by more than any stated margin, and it's otherwise too close to tell if one is within that margin. Signs are counted likewise. A percentage is null where the mean size is within the margin. Agreement between methods doesn't show that they're right.", "quantities": [{"quantity": "the energy of Al(C2H5)2(EtCp)(g) → Al(C2H5)2(EtCp)*, in eV", "methods_and_checks": ["Plane-wave PAW DFT. rev-vdW-DF2 made the structures and vibrations, from starts that learned potentials proposed, and r²SCAN+rVV10, optB88-vdW and RPBE are single points on those structures. optB88-vdW is close kin to rev-vdW-DF2, so their agreement shows little, and RPBE has no dispersion, so it binds large fragments too weakly. A star marks what is adsorbed. Each fragment is alone in its cell on a clean face, where a film that grows is crowded and rough. Energies are electronic, with no zero-point energy unless they say so. Against 9 binding energies of H, O and small molecules on Ru, Rh and Ir, derived from measurements, the mean absolute error was 0.33 eV (29% of the mean size) in rev-vdW-DF2, 0.49 (43%) in r²SCAN+rVV10, 0.33 (29%) in optB88-vdW and 0.29 (25%) in RPBE. In rev-vdW-DF2, all of them were too strong. RPBE's error is mostly that of NH₃ and two alkanes, which it binds too weakly or not at all. In rev-vdW-DF2, 7 differences between them of over 0.2 eV (0.61 on average) were 25% off, and 100% had the right sign. So rev-vdW-DF2 missed our pass mark (0.2 eV and 25%, with differences under 50% off and 85% right in sign). Trends between faces are barely tested. No measured case had a halogen, a precursor or a large ligand, or was on Mo or a compound. In all 26 whole reactions that were checked against tabulated enthalpies (of metal halides, carbonyls and RuO₄), all four methods put the way from the gaseous precursor to the film too far uphill, by a mean 1.6 to 1.9 eV a molecule (47% to 57% of the mean size). Their spread doesn't show this error, and how it's shared among the steps is unknown."], "members": [{"member": "CoAl(110)", "note": "It has a ring that lies on the slab, and holds its Al by only one carbon, so it's well on the way to splitting.", "rev-vdW-DF2": -3.08, "r²SCAN+rVV10": -3.61, "optB88-vdW": -2.82, "RPBE": -0.57}, {"member": "IrAl(110)", "note": "It has a ring that lies on the slab, and holds its Al by only one carbon, so it's well on the way to splitting.", "rev-vdW-DF2": -3.36, "r²SCAN+rVV10": -3.97, "optB88-vdW": -3.07, "RPBE": -0.95}, {"member": "NiAl(100)", "note": "It has a ring that lies on the slab, and holds its Al by only one carbon, so it's well on the way to splitting. In DFT 2 of its 4 starts didn't stay whole, and the lowest of those became Al(C2H5)2* + (EtCp)*, so this minimum may be a high and short-lived one, whose energy is no guide to how strongly the face binds it.", "rev-vdW-DF2": -2.9, "r²SCAN+rVV10": -3.04, "optB88-vdW": -3.0, "RPBE": -0.89}, {"member": "NiAl(110)", "note": "It is 0.21 eV higher in rev-vdW-DF2 in the lowest pose found with no bond past the usual limit. In DFT 3 of its 5 starts didn't stay whole, and the lowest of those became Al(C2H5)2* + (EtCp)*, so this minimum may be a high and short-lived one, whose energy is no guide to how strongly the face binds it.", "rev-vdW-DF2": -1.41, "r²SCAN+rVV10": -1.7, "optB88-vdW": -1.34, "RPBE": 0.59}, {"member": "Ni₂Al₃(10-11)", "note": "It has a ring that lies on the slab, and holds its Al by only one carbon, so it's well on the way to splitting.", "rev-vdW-DF2": -2.12, "r²SCAN+rVV10": -2.23, "optB88-vdW": -2.19, "RPBE": -0.51}, {"member": "RuAl(100)", "note": "It has a ring that lies on the slab, and holds its Al by only one carbon, so it's well on the way to splitting.", "rev-vdW-DF2": -1.91, "r²SCAN+rVV10": -1.87, "optB88-vdW": -1.98, "RPBE": -0.02}, {"member": "RuAl(110)", "note": "It has a ring that lies on the slab, and holds its Al by only one carbon, so it's well on the way to splitting.", "rev-vdW-DF2": -3.3, "r²SCAN+rVV10": -3.72, "optB88-vdW": -3.07, "RPBE": -0.58}], "agreement": {"margin": 0.05, "all methods but RPBE": {"on_each_member's_sign": {"agree": 7, "disagree": 0}, "on_each_pair's_order": {"agree": 19, "disagree": 1, "too_close_to_tell": 1}}, "all methods": {"on_each_member's_sign": {"agree": 5, "disagree": 1, "too_close_to_tell": 1}, "on_each_pair's_order": {"agree": 17, "disagree": 2, "too_close_to_tell": 2}}, "r²SCAN+rVV10 against rev-vdW-DF2": {"on_each_member's_sign": {"agree": 7, "disagree": 0}, "on_each_pair's_order": {"agree": 21, "disagree": 0}, "mean_difference": -0.294, "mean_absolute_difference_as_percent_of_the_mean_size": 11.8, "mean_absolute_difference_in_changes_between_members_as_percent_of_their_mean_size": 32.0}, "optB88-vdW against rev-vdW-DF2": {"on_each_member's_sign": {"agree": 7, "disagree": 0}, "on_each_pair's_order": {"agree": 19, "disagree": 1, "too_close_to_tell": 1}, "mean_difference": 0.0871, "mean_absolute_difference_as_percent_of_the_mean_size": 6.0, "mean_absolute_difference_in_changes_between_members_as_percent_of_their_mean_size": 22.2}, "RPBE against rev-vdW-DF2": {"on_each_member's_sign": {"agree": 5, "disagree": 1, "too_close_to_tell": 1}, "on_each_pair's_order": {"agree": 18, "disagree": 2, "too_close_to_tell": 1}, "mean_difference": 2.16, "mean_absolute_difference_as_percent_of_the_mean_size": 83.8, "mean_absolute_difference_in_changes_between_members_as_percent_of_their_mean_size": 51.9}}}]}